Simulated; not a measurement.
{"formula": "Mn2Co2Ir2AlSi", "space_group": "P-4m2", "property": "Bader charges", "method": {"name": "r²SCAN, with Bader's analysis of the density", "program": "our DFT code", "known_error": "In our tests on over 100 crystals, our DFT code's and VASP's mean charges of an element differed by 0.01 e in the median, and by about 0.3 e at most, in perchlorates, where our DFT code's match a calculation with all the electrons."}, "notes": ["A Bader charge is not an oxidation state: in a salt it's usually smaller, and in an alloy it also counts how the atoms share the space.", "Our own script averages the atoms' charges, and gives any maximum of the density on a bond between two like atoms of a non-metal or metalloid to those atoms.", "Electrons between the atoms, as in an electride, count as an atom's unless the density has a maximum there.", "The values leave out spin–orbit coupling.", "The remaining notes are on the crystal's structure and ground state.", "r²SCAN puts the magnetic metals Cr, Fe and Co too low in energy beside many of their compounds, so one that has been made can seem unstable, most of all where that element is among its competing phases.", "r²SCAN can give a metal moments that are too large, or that the real one lacks, and can choose the wrong order."], "structure": {"cell": {"a": 4.133, "c": 5.864}, "sites": [["Mn", "1a", 0, 0, 0], ["Mn", "1c", 0.5, 0.5, 0.5], ["Co", "2g", 0, 0.5, 0.2555], ["Ir", "2g", 0, 0.5, 0.7413], ["Al", "1b", 0.5, 0.5, 0], ["Si", "1d", 0, 0, 0.5]], "relaxed_in": "r²SCAN", "starting_structure": "a calculated one from the Open Quantum Materials Database"}, "values": {"mean_charges_e": {"Mn": 0.78, "Co": -0.2, "Ir": -2.01, "Al": 2.09, "Si": 0.77}, "mean_basin_volumes_Å3": {"Mn": 9.5, "Co": 11.9, "Ir": 21.1, "Al": 4.9, "Si": 10.2}}, "ground_state": {"method": "r²SCAN", "program": "our DFT code", "energy_above_hull_meV_per_atom": 37, "magnetic_order": "ferromagnetic"}, "run_times": {"this_property": ["Our DFT code, r²SCAN single point with Bader charges (8 atoms, 864 k-points, spin-polarised): 1.8 min on 4 vCPUs (AMD EPYC)."]}}